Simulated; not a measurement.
{"formula": "Rb2Ag2NpTe4", "space_group": "C2/m", "property": "orbital make-up of the electronic states", "method": {"name": "r²SCAN+rVV10, with Löwdin's projections of the states", "program": "our DFT code", "known_error": "In our tests on 61 crystals, our DFT code and VASP agreed within 0.05 eV on a centre and 1 point on a share nine times in ten, but another choice of orbitals often changes a share by 10 to 60% of itself, and typically moves a centre by 0.1 eV, or by 0.3 for an early metal's d and 0.7 for a metal's p."}, "notes": ["Our DFT code projects the states on free atoms' orbitals, made orthogonal by Löwdin's method, and our own script averages over energy, so counts and shares are approximate.", "A shell's centre is the mean energy of the middle 80% of its filled states, over all its element's atoms, and its marks are the means around their 10% and 90% points. Its count includes its share of the bonds, so a formally empty shell has one too.", "Energies are from the valence-band top, and states are counted down to −12 eV, or −17 for Rb 4p, Np 6d, Te 5s and Te 5p. A shell may have gaps between its marks, so its centre is a mean and needn't be a level. Weight in a distant band can pull a mark far out, and the centre too.", "In reality the 5f states of Np are much changed by spin–orbit coupling and by correlation, which are left out, so their figures are only a rough guide.", "The shares of the highest filled and the lowest empty state are means over any states that are degenerate with them. Those within 0.3 eV can differ, since a flatter band nearby can outweigh that state.", "The rest of the states lies in shells that aren't named, such as most elements' outer s, or in no orbital, as between the atoms. Most metals' empty p shells aren't projected on, so their neighbours' counts and shares take in part of that weight.", "The d shell of Np is wide enough to take in part of the neighbours' states, so its weight in the filled states can be too high.", "These states are calculated without spin–orbit coupling, which would split Rb 4p and Te 5p.", "The remaining notes are on the crystal's structure and ground state.", "A partly filled 5f shell has several states in r²SCAN, and a calculation can end in one that is up to 0.1 eV per atom above the lowest, with another gap and another ranking of the magnetic orders.", "The ground state's moments on neptunium are the spins alone, without the orbital moments that spin–orbit coupling brings. The real moments on neptunium, and their order, may be quite different, or they may vanish.", "r²SCAN+rVV10 can choose the wrong magnetic order, or give one to a crystal that really has none."], "caution": "The crystal's structure or ground state is in some doubt; see the notes after the results.", "structure": {"cell": {"a": 16.308, "b": 4.492, "c": 8.615, "beta": 109.71}, "sites": [["Rb", "4i", 0.1335, 0, 0.571], ["Ag", "4i", 0.3156, 0, 0.0138], ["Np", "2a", 0, 0, 0], ["Te", "4i", 0.1951, 0, 0.1942], ["Te", "4i", 0.4866, 0, 0.2382]], "relaxed_in": "r²SCAN+rVV10", "starting_structure": "a calculated one from the Alexandria database"}, "values": {"filled_shells": {"Rb 4p": {"electrons_per_atom": 6.0, "centre_eV": -11.48, "lower_mark_eV": -11.7, "upper_mark_eV": -11.0}, "Ag 4d": {"electrons_per_atom": 9.9, "centre_eV": -4.07, "lower_mark_eV": -4.7, "upper_mark_eV": -2.5}, "Np 6d": {"electrons_per_atom": 2.3, "centre_eV": null, "lower_mark_eV": null, "upper_mark_eV": -1.3}, "Np 5f": {"electrons_per_atom": 4.0, "centre_eV": -1.22, "lower_mark_eV": -1.8, "upper_mark_eV": -0.7}, "Te 5s": {"electrons_per_atom": 1.7, "centre_eV": -10.63, "lower_mark_eV": -11.4, "upper_mark_eV": -8.8}, "Te 5p": {"electrons_per_atom": 4.7, "centre_eV": -2.09, "lower_mark_eV": -4.2, "upper_mark_eV": -0.7}}, "shares_within_0.3_eV_of_the_valence_band_top_percent": {"Te 5p": 65, "Ag 4d": 15, "Np 5f": 14, "Np 6d": 5, "the rest": 2}, "shares_within_0.3_eV_of_the_conduction_band_bottom_percent": {"Np 5f": 74, "Te 5p": 19, "Np 6d": 2, "Ag 4d": 2, "Te 5s": 1, "the rest": 3}, "shares_of_the_highest_filled_state_percent": {"Te 5p": 57, "Np 5f": 29, "Ag 4d": 12, "the rest": 1}, "shares_of_the_lowest_empty_state_percent": {"Np 5f": 78, "Te 5p": 15, "Ag 4d": 1, "Te 5s": 1, "the rest": 4}}, "ground_state": {"method": "r²SCAN+rVV10", "program": "our DFT code", "energy_above_hull_meV_per_atom": 0, "magnetic_order": "antiferromagnetic"}, "notes_on_the_results": {"notes": ["Part of Np 6d lies far down, among the s bands, which pull its lower mark down to −10.5 eV, and can pull its centre too, which comes out at −3.33 eV, so neither is given as a value.", "The highest energy at which Rb 4p holds most of the states is −11.29 eV, with no empty range between that and the next filled states.", "The remaining notes are on the crystal's structure and ground state.", "The ground state's band edges weren't searched for again with spin–orbit coupling, so its gap with that may be too wide.", "In r²SCAN+rVV10, a gap as narrow as this crystal's is often half the real one, or less."]}, "run_times": {"this_property": ["Our DFT code, r²SCAN+rVV10 single point with density of states, with its SCF unconverged (18 atoms, 4×4×4 k-mesh, 448-point k-mesh for the density of states, spin-polarised): 10 min on 16 vCPUs (Intel Xeon).", "Our DFT code, r²SCAN+rVV10 single point with density of states (18 atoms, 4×4×4 k-mesh, 448-point k-mesh for the density of states, spin-polarised): 12 min on 32 vCPUs (Intel Xeon).", "Together these used 9.3 vCPU-hours."]}}